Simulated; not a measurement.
{"formula": "PtC4N2H16Cl6", "space_group": "Immm", "property": "electric field gradients and quadrupole couplings", "method": {"name": "r²SCAN+rVV10", "program": "dft", "known_error": "In our tests on 74 crystals, 83 quadrupole couplings of various elements lay typically 10% from the measured ones, and within 25% four times in five, though small ones can be far off."}, "notes": ["The gradients are for atoms at rest. Vzz is the tensor's principal value of largest size. A coupling is the size of eQVzz/h, for the isotope's tabulated quadrupole moment Q (Stone, IAEA, INDC(NDS)-0833, 2021). A site's number counts its element's sites in the structure's order.", "Spin–orbit coupling is left out, which can move the gradients at and beside Pt. In our tests it moved some heavy elements' by next to nothing, and Bi's in Bi₂Se₃ by over half.", "Our tests had no ²H, and no ¹⁴N in a molecule. Where water or a CH₃, NH₃ or NH₄ group turns, a measured coupling is an average, and can be far smaller.", "The remaining notes are on the crystal's structure and ground state.", "In a crystal of molecules, the gap in r²SCAN+rVV10 was typically 35 to 45% narrower than by G₀W₀ in our tests.", "With spin–orbit coupling a gap in r²SCAN+rVV10 is usually too narrow, so it needn't be nearer the real one than the gap without."], "caution": "Some of these results are doubtful; see the notes after them.", "structure": {"cell": {"a": 6.924, "b": 9.946, "c": 11.095}, "sites": [["N", "4i", 0, 0, 0.2072], ["H", "8l", 0, 0.2111, 0.2209], ["H", "8m", 0.1179, 0, 0.1511], ["H", "16o", 0.1289, 0.1255, 0.3364], ["Pt", "2b", 0, 0.5, 0.5], ["C", "8l", 0, 0.1245, 0.2806], ["Cl", "4j", 0.5, 0, 0.2109], ["Cl", "8n", 0.2597, 0.1644, 0]], "relaxed_in": "r²SCAN+rVV10", "starting_structure": "a calculated one from the Materials Project"}, "values": {"sites": {"N": {"Vzz_1e21_V_per_m2": 1.55, "asymmetry": 0.97, "isotope": "14N", "quadrupole_coupling_size_MHz": 0.766, "highest_NQR_line_MHz": 0.76}, "H1": {"Vzz_1e21_V_per_m2": 2.77, "asymmetry": 0.07, "isotope": "2H", "quadrupole_coupling_size_MHz": 0.192, "highest_NQR_line_MHz": 0.147}, "H2": {"Vzz_1e21_V_per_m2": 3.03, "asymmetry": 0.01, "isotope": "2H", "quadrupole_coupling_size_MHz": 0.209, "highest_NQR_line_MHz": 0.158}, "H3": {"Vzz_1e21_V_per_m2": 2.77, "asymmetry": 0.07, "isotope": "2H", "quadrupole_coupling_size_MHz": 0.192, "highest_NQR_line_MHz": 0.147}, "Pt": {"Vzz_1e21_V_per_m2": null}, "C": {"Vzz_1e21_V_per_m2": 4.09, "asymmetry": 0.03}, "Cl1": {"Vzz_1e21_V_per_m2": 27.7, "asymmetry": 0.11, "Vzz_axis": "along c (towards a neighbouring Pt)", "isotope": "35Cl", "quadrupole_coupling_size_MHz": 54.8, "highest_NQR_line_MHz": 27.5}, "Cl2": {"Vzz_1e21_V_per_m2": 27.5, "asymmetry": 0.0, "Vzz_axis": "towards a neighbouring Pt", "isotope": "35Cl", "quadrupole_coupling_size_MHz": 54.2, "highest_NQR_line_MHz": 27.1}}}, "ground_state": {"method": "r²SCAN+rVV10", "program": "dft", "energy_above_hull_meV_per_atom": 74, "magnetic_order": "none"}, "notes_on_the_results": {"notes": ["In 10²¹ V/m², Vzz comes out as +1.02 (asymmetry 0.09) at Pt. That isn't given as a value, since it's what is left of large parts that cancel, on which our codes have disagreed.", "By Löwdin's projections, Cl1's p orbital along the axis of Vzz holds 1.52 electrons, and the two across it 1.97 each on average; Cl2's p orbital along the axis of Vzz holds 1.52 electrons, and the two across it 1.96 each on average. These counts move charge from anions to cations, so they compare only between sites with like neighbours, and to about 0.03 electron. In our tests such counts followed large changes of a gradient, but not always those of about 10%.", "Where the asymmetry is near 1, Vzz's sign and axis say little."]}, "run_times": {"this_property": ["r²SCAN+rVV10 single point with electric field gradients (29 atoms, 96 k-points): 10 s on 16 vCPUs (AMD EPYC).", "r²SCAN+rVV10 single point (29 atoms, 96 k-points): 13 s on 16 vCPUs (AMD EPYC).", "Together these used 6.1 vCPU-minutes."]}}